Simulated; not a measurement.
{"formula": "Sr2NF", "space_group": "R-3m", "property": "orbital make-up of the electronic states", "method": {"name": "r²SCAN, with Löwdin's projections of the states", "program": "our DFT code", "known_error": "In our tests on 61 crystals, our DFT code and VASP agreed within 0.05 eV on a centre and 1 point on a share nine times in ten, but another choice of orbitals often changes a share by 10 to 60% of itself, and typically moves a centre by 0.1 eV, or by 0.3 for an early metal's d and 0.7 for a metal's p."}, "notes": ["Our DFT code projects the states on free atoms' orbitals, made orthogonal by Löwdin's method, and our own script averages over energy, so counts and shares are approximate.", "A shell's centre is the mean energy of the middle 80% of its filled states, over all its element's atoms, and its marks are the means around their 10% and 90% points. Its count includes its share of the bonds, so a formally empty shell has one too.", "What a shell has below the lowest energy that is counted, as in the 2s bands of N, O and F, is left out, so its count can be short.", "Energies are from the valence-band top, and states are counted down to −12 eV. A shell may have gaps between its marks, so its centre is a mean and needn't be a level. Weight in a distant band can pull a mark far out, and the centre too.", "The shares of the highest filled and the lowest empty state are means over any states that are degenerate with them. Those within 0.3 eV can differ, since a flatter band nearby can outweigh that state.", "The empty d shell of Sr is projected on for the shares, and not for the counts.", "The d shell of Sr is wide enough to take in part of the neighbours' states, so its weight in the filled states can be too high.", "The remaining notes are on the crystal's structure and ground state.", "The gap in r²SCAN is typically 20 to 30% too narrow, by our tests."], "caution": "Some of these results are doubtful; see the notes after them.", "structure": {"cell": {"a": 3.772, "c": 18.341}, "sites": [["Sr", "6c", 0, 0, 0.2588], ["N", "3a", 0, 0, 0], ["F", "3b", 0, 0, 0.5]], "relaxed_in": "r²SCAN", "starting_structure": "a calculated one from the Alexandria database"}, "values": {"filled_shells": {"N 2p": {"electrons_per_atom": 4.9, "centre_eV": -0.35, "lower_mark_eV": -0.9, "upper_mark_eV": -0.1}, "F 2p": {"electrons_per_atom": 5.8, "centre_eV": -6.08, "lower_mark_eV": -6.2, "upper_mark_eV": -6.0}}, "shares_within_0.3_eV_of_the_valence_band_top_percent": {"N 2p": 75, "Sr 4d": 21, "the rest": 4}, "shares_within_0.3_eV_of_the_conduction_band_bottom_percent": {"Sr 4d": 16, "N 2p": 3, "the rest": 80}, "shares_of_the_highest_filled_state_percent": {"N 2p": 76, "Sr 4d": 20, "F 2p": 1, "the rest": 3}, "shares_of_the_lowest_empty_state_percent": {"Sr 4d": 3, "the rest": 97}}, "ground_state": {"method": "r²SCAN", "program": "our DFT code", "energy_above_hull_meV_per_atom": 0, "magnetic_order": "none"}, "notes_on_the_results": {"notes": ["The rest of the states lies in shells that aren't named, such as most elements' outer s, or in no orbital, as between the atoms. At the conduction-band bottom it is so large that the named shells are a poor description. Most metals' empty p shells aren't projected on, so their neighbours' counts and shares take in part of that weight."]}, "run_times": {"this_property": ["Our DFT code, r²SCAN single point with density of states, 2 runs (4 atoms, 8×8×8 k-mesh, 17×17×17 k-mesh for the density of states): 21 s each on 4 vCPUs (AMD EPYC).", "Of these, the runs added for the analysis of the shells (methods run: r²SCAN) used 84 vCPU-seconds.", "Of these, the runs added for the analysis of the band edges (methods run: r²SCAN) used 84 vCPU-seconds.", "A calculation may also rest on runs that weren't added for it."]}}